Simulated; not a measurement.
{"formula": "AgCoF6", "space_group": "P-1", "property": "dielectric response", "method": {"name": "r²SCAN+U+rVV10 (U = 2.3 eV on Co) finite displacements for the vibrations and the Born charges, by forces and Berry phases, and HSE06 perturbation theory for the electronic permittivity, at 0 K, in its magnetic order", "program": "dft", "known_error": "In our tests of this method on magnetic insulators in which HSE06 gave a value, most of them with a U, the electronic permittivity was typically 5% from the measured one (12 crystals, whose mean errors reached 10%), and the static one typically 7% (15, many measured at room temperature, whose mean errors reached 21%)."}, "notes": ["Perturbation theory here doesn't take r²SCAN with spin, so the electronic permittivity is HSE06's, on the same structure.", "The indices and the reflectance, at normal incidence, hold well below the gap and above the vibrations, and the polarisability is by Clausius and Mossotti's relation. A single permittivity is a mean over directions, and the single index and the reflectance follow from the mean electronic permittivity. The principal indices are listed lowest first, and the birefringence is their spread.", "Tensors have x along a and y in the plane of a and b, and a Born tensor is that of the atom at its site's listed position, with a row for each direction of the field. An element's sites are numbered in the structure's order.", "The listed frequencies are harmonic, at Γ and transverse, with each degenerate set given once. Stability away from Γ wasn't calculated.", "The remaining notes are on the crystal's structure and ground state.", "In our tests on five chlorides and bromides, the gap in r²SCAN with a U was up to 1.5 eV too narrow. We have tested no fluoride, whose gap may be several eV too narrow.", "r²SCAN+U+rVV10 can choose the wrong magnetic order, or give one to a crystal that really has none."], "caution": "Some of these results are doubtful; see the notes after them.", "structure": {"cell": {"a": 4.846, "b": 4.898, "c": 5.343, "alpha": 64.71, "beta": 89.09, "gamma": 63.6}, "sites": [["Ag", "1a", 0, 0, 0], ["Co", "1f", 0.5, 0, 0.5], ["F", "2i", 0.1056, 0.1456, 0.2536], ["F", "2i", 0.2424, 0.1749, 0.7477], ["F", "2i", 0.456, 0.4161, 0.2861]], "relaxed_in": "r²SCAN+U+rVV10 (U = 2.3 eV on Co)", "starting_structure": "a calculated one, made by putting other elements into a structure from the Materials Project or the Crystallography Open Database and relaxing it with the learned potential PET-OMat"}, "values": {"static_permittivity": 7.01, "electronic_permittivity": 3.4, "ionic_permittivity": 3.61, "refractive_index": 1.84, "principal_refractive_indices": [1.605, 1.945, 1.96], "birefringence": 0.355, "reflectance_below_the_gap": 0.088, "electronic_polarisability_Å3_per_formula_unit": 10.6, "static_permittivity_tensor": [[7.24, -0.23, -0.21], [-0.23, 5.79, 1.95], [-0.21, 1.95, 8.0]], "electronic_permittivity_tensor": [[3.59, 0.42, -0.2], [0.42, 2.92, 0.35], [-0.2, 0.35, 3.68]], "born_charges_e": [{"site": "Ag", "mean": 2.61, "tensor": [[2.76, 1.1, -0.12], [-0.05, 2.21, 0.3], [-0.52, 0.36, 2.88]]}, {"site": "Co", "mean": 3.52, "tensor": [[3.5, -0.46, -0.31], [0.76, 3.22, 0], [-0.07, -0.04, 3.85]]}, {"site": "F1", "mean": -0.96, "tensor": [[-1.0, -0.51, -0.78], [-0.38, -0.77, -0.46], [-0.69, -0.55, -1.1]]}, {"site": "F2", "mean": -0.95, "tensor": [[-1.26, 0.29, 0.8], [0.31, -0.52, -0.24], [0.82, -0.16, -1.07]]}, {"site": "F3", "mean": -1.16, "tensor": [[-0.87, -0.1, 0.2], [-0.28, -1.43, 0.55], [0.16, 0.55, -1.19]]}], "infrared_active_frequencies_cm-1": [116, 166, 181, 199, 217, 222, 234, 347, 361, 549, 560, 651], "permittivity_that_each_adds": [0.84, 0.16, 0.13, 0.19, 0.62, 0.08, 0.58, 0.09, 0.12, 0.3, 0.28, 0.21], "other_optical_frequencies_cm-1": [114, 147, 204, 244, 255, 303, 438, 474, 567], "highest_polar_longitudinal_frequency_cm-1": 725}, "ground_state": {"method": "r²SCAN+U+rVV10", "program": "dft", "energy_above_hull_meV_per_atom": 14, "magnetic_order": "antiferromagnetic"}, "notes_on_the_results": {"notes": ["Of the 3.61 that the ions add to the mean permittivity, 0.84 comes from the vibration at 116 cm⁻¹ (kinetic energy 89% F), 0.62 from that at 217 cm⁻¹ (50% Co and 40% F) and 0.58 from that at 234 cm⁻¹ (51% Co and 42% F). The polar vibrations' mean frequency, weighted by what each adds and taken over inverse squares, is 184 cm⁻¹.", "The lowest optical vibration's kinetic energy is 100% F, and the highest one's 63% F and 37% Co.", "Where the gap without exact exchange is narrow or closed, as it is here, HSE06's electronic permittivity can be far off.", "The structure's symmetry forbids piezoelectricity.", "For comparison, the crystal was relaxed again and calculated wholly in PBEsol, with a U of 3.32 eV on Co, without dispersion forces. Its volume there is 8.6% larger. Its gap on the k-mesh is then 0.61 eV. That gives a mean electronic permittivity of 5.81 and a static one of 9.33, with the lowest vibration at 91 cm⁻¹. That relaxation, and any run in PBEsol with phonons or Berry phases, count in this record's times, but not in its values."]}, "run_times": {"this_property": ["r²SCAN+U+rVV10 finite-difference Γ-point phonons with their ground state (16 atoms, 120 k-points, spin-polarised): 5.7 min on 16 vCPUs (AMD EPYC).", "r²SCAN+U+rVV10 single point with Berry-phase polarisation, 25 runs (16 atoms, 280 k-points, spin-polarised): 17 to 60 s each on 16 vCPUs, summing to 20 min.", "HSE06 single point (16 atoms, 48 k-points, spin-polarised): 5.2 min on 16 vCPUs (AMD EPYC).", "HSE06 DFPT permittivity and Born charges with their ground state (16 atoms, 48 k-points, further k-points of its own for the field's response, spin-polarised): 7.1 min on 32 vCPUs (AMD EPYC).", "PBEsol+U single point, 4 runs (16 atoms, spin-polarised): from 10 s (24 k-points, light settings) to 16 s (60 k-points) on 4 vCPUs (AMD EPYC), summing to 52 s.", "PBEsol+U single point (16 atoms, 192 k-points, spin-polarised): 22 s on 16 vCPUs (AMD EPYC).", "PBEsol+U search for the lowest filling of the orbitals, 2 runs (16 atoms, spin-polarised, light settings): 8 s (18 k-points) and 10 s (12 k-points) on 4 vCPUs (AMD EPYC).", "PBEsol+U relaxation, 3 runs (16 atoms, spin-polarised): from 13 s (90 k-points, 2 steps) to 33 s (96 k-points, 9 steps) on 16 vCPUs, summing to 73 s.", "PBEsol+U single point with band energies, 3 runs (16 atoms, 196 k-points, spin-polarised): from 20 s (bands at 30 k-points) to 37 s (bands at 306 k-points) on 16 vCPUs (AMD EPYC), summing to 80 s.", "PBEsol+U DFPT Γ-point phonons, permittivity and Born charges with their ground state (16 atoms, 196 k-points, further k-points of its own for the field's response, spin-polarised): 4.6 min on 16 vCPUs (AMD EPYC).", "Together these used 14 vCPU-hours."]}}